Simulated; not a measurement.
{"fragment": "CH3C(CH3)(O)NC(CH3)N", "formula": "C5H9N2O", "face": "Cu(111)", "about": "Part of a network of reactions for the thermal atomic layer deposition of Cu on itself. The slab was cut from the crystal at rev-vdW-DF2's lattice (a = 3.608 Å), and is 6.2 Å thick, with its lowest 50% of atoms held. In rev-vdW-DF2's tests of this slab with Cl, CO and an adatom, a finer k-mesh than the energies' moved an energy of adsorption by up to 0.02 eV (1.4%), a wider cell (where the site was the same) by 0.03 eV (2.2%), and more held layers by 0.04 eV (3.0%), where the percentages are of those energies' mean size.", "method": "Plane-wave PAW DFT. rev-vdW-DF2 made the structures and vibrations, from starts that learned potentials proposed, and r²SCAN+rVV10, optB88-vdW and RPBE are single points on those structures. optB88-vdW is close kin to rev-vdW-DF2, so their agreement shows little, and RPBE has no dispersion, so it binds large fragments too weakly. A star marks what is adsorbed. Each fragment is alone in its cell on a clean face, where a film that grows is crowded and rough. Energies are electronic, with no zero-point energy unless they say so. The slab is Cu64, with its lowest 32 atoms held, in a cell of 0.90 nm² by 25 Å, with a dipole correction. Its k-mesh is 2×2 shifted for structures and 4×4 shifted for energies, which are extrapolated from a Gaussian smearing of 0.2 eV. Each energy had a search for lower electronic states. rev-vdW-DF2's also tested for a magnet, and the other methods have spin only where it found one. Free molecules and solids were relaxed in rev-vdW-DF2 too, in cells and meshes of their own, and each method has one cutoff for them and the slab. Atoms count as bonded within 1.22 times the sum of their covalent radii plus 0.1 Å, and hollows of different stacking aren't told apart. Wavenumbers are with the slab held still, so by the reduced mass the stretch of a bond to one of its atoms is too low, by up to about half where that atom is much the lighter.", "search": "The learned potential PET-MAD relaxed 112 starts, which were made by docking it at random sites. It then tried 96 changes to the lowest. Another learned potential relaxed 144 more starts. DFT relaxed 5 of the proposed structures.", "known_errors": ["Against 9 binding energies of H, O and small molecules on Ru, Rh and Ir, derived from measurements, the mean absolute error was 0.33 eV (29% of the mean size) in rev-vdW-DF2, 0.49 (43%) in r²SCAN+rVV10, 0.33 (29%) in optB88-vdW and 0.29 (25%) in RPBE. In rev-vdW-DF2, all of them were too strong. RPBE's error is mostly that of NH₃ and two alkanes, which it binds too weakly or not at all. In rev-vdW-DF2, 7 differences between them of over 0.2 eV (0.61 on average) were 25% off, and 100% had the right sign. So rev-vdW-DF2 missed our pass mark (0.2 eV and 25%, with differences under 50% off and 85% right in sign). Trends between faces are barely tested. No measured case had a halogen, a precursor or a large ligand, or was on Mo or a compound.", "A random 75 early fragments were searched again, about three times as hard and from another seed. In rev-vdW-DF2 that found a state over 0.1 eV lower (3% of a mean formation energy) in 6 of them, by at most 0.8 eV. The larger ones among them had had about 50 to 65 starts on PET-MAD, where later ones have 112."], "first_starts_that_became_something_else_on_PET-MAD": {"CH3C(CH3)O* + CH3C(N)N*": 11, "cyclo[C(CH3)N(C(CH3)2(O))N]*": 1, "cyclo[C(CH3)2N(C(CH3)(N))O]*": 1}, "formation_energy_eV": {"reaction": "5 CH4(g) + 2 NH3(g) + H2O(g) → CH3C(CH3)(O)NC(CH3)N* + 9.5 H2(g)", "rev-vdW-DF2": 5.58, "r²SCAN+rVV10": 5.84, "optB88-vdW": 5.35, "RPBE": 8.36, "range": "3.01 eV, 48% of their mean size (0.49 eV without RPBE)", "signs": "agree"}, "in_rev-vdW-DF2": {"bonded": "N to 3 Cu; N to 1 Cu; O to 2 Cu", "bonds_to_the_slab_Å": {"N6–Cu(s)": [1.96, 1.97, 2.0], "N7–Cu(s)": [1.95], "O17–Cu(s)": [2.02, 2.03]}, "own_bonds_Å": {"C1–C5": 1.51, "C5–N6": 1.36, "C5–N7": 1.33, "N7–C8": 1.48, "C8–C9": 1.53, "C8–C13": 1.53, "C8–O17": 1.43}, "bader_charge_e": -1.37, "bader_charges_e": {"C1": 0.03, "C5": 0.99, "N6": -1.17, "N7": -1.1, "C8": 0.78, "C9": 0.03, "C13": 0.03, "O17": -1.04}, "work_function_eV": {"clean": 5.02, "with_it": 4.07}, "d_band_centre_of_the_bonded_atoms_when_clean_eV": -2.44, "largest_move_of_a_slab_atom_Å": 0.3, "wavenumbers_cm-1": "43 62 99 104 158 191 197 228 241 248 263 306 351 413 427 433 534 554 572 605 772 809 897 918 975 978 1000 1006 1090 1153 1166 1254 1336 1340 1356 1369 1414 1414 1430 1432 1436 1444 2932 2936 2955 3006 3008 3010 3025 3030 3066", "poses_and_their_eV_above_it_on_the_structures_mesh": [["N to 3 Cu; N to 1 Cu; O to 2 Cu", 0.0], ["N to 3 Cu; N to 1 Cu; O to 2 Cu", 0.06], ["N to 3 Cu; O to 3 Cu", 0.25]], "structure_Å": "C1 0.00 0.00 3.67; H2 0.95 -0.53 3.84; H3 0.20 1.07 3.81; H4 -0.74 -0.33 4.40; C5 -0.42 -0.22 2.24; N6 0.43 0.25 1.28; N7 -1.53 -0.85 1.85; C8 -2.63 -1.48 2.61; C9 -3.40 -0.44 3.43; H10 -4.29 -0.91 3.87; H11 -2.79 -0.01 4.24; H12 -3.73 0.37 2.77; C13 -2.13 -2.66 3.45; H14 -2.98 -3.18 3.90; H15 -1.45 -2.33 4.25; H16 -1.59 -3.36 2.80; O17 -3.54 -2.01 1.65; Cu(s) -0.65 1.24 -0.04; Cu(s) 0.71 -1.15 -0.06; Cu(s) 1.92 1.14 0.30; Cu(s) -1.84 -1.04 -0.07; Cu(s) -3.14 -3.30 0.14; Cu(s) -4.45 -1.03 0.13"}, "run_times": ["a search for a fragment's poses with the learned potential PET-MAD (81 atoms): 626 s on 16 vCPUs (AMD EPYC).", "relaxations with a learned potential, and not DFT (81 atoms): 21 s on one shared H100.", "rev-vdW-DF2 relaxation of a slab, 6 runs (64 to 81 atoms): 33 to 274 s each on 16 vCPUs (AMD EPYC, Intel Xeon).", "rev-vdW-DF2 single point on a slab, with a search for lower electronic states, 3 runs (64 to 81 atoms): 22 to 346 s each on 16 vCPUs (AMD EPYC).", "r²SCAN+rVV10 single point on a slab, with a search for lower electronic states, 2 runs (64 to 81 atoms): 210 to 726 s each on 16 vCPUs (AMD EPYC, Intel Xeon).", "optB88-vdW single point on a slab, with a search for lower electronic states, 2 runs (64 to 81 atoms): 73 to 120 s each on 16 vCPUs (Intel Xeon).", "RPBE single point on a slab, with a search for lower electronic states, 2 runs (64 to 81 atoms): 50 to 66 s each on 16 vCPUs (AMD EPYC).", "rev-vdW-DF2 force constants of an adsorbate by finite differences in the DFT code, 3 runs (81 atoms): 529 to 2,814 s each on 16 vCPUs (AMD EPYC, Intel Xeon)."]}